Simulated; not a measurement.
{"formula": "RbAuSiH6", "space_group": "P1", "property": "relaxed structure and formation energy", "method": {"name": "r²SCAN", "program": "dft", "known_error": "On compounds other than oxides and halides in our tests, it missed measured formation enthalpies by 0.06 eV per atom and volumes by 1.6% on average. Its competing phases and elements may have used any of our builds. Put on one zero, their energies agreed within 0.13 meV per atom in nine of ten, but about one magnetic run in fifty ended in another state."}, "notes": ["The values with spin–orbit coupling rest on a further run, with no atom moved. All the others leave it out.", "The hull is built from a list of measured and predicted phases of these elements, in the same method. Most of those were relaxed by a learned potential and then loosely by DFT, which in a few left the potential's cell as it was.", "In our tests the cohesive energies of 22 transition metals missed by 0.4 eV per atom on average, and a compound carries its elements' errors in proportion.", "The formation energy leaves out zero-point energy, which matters with so much hydrogen.", "A label such as H1 counts that element's sites, in the structure's order.", "The formation energy is relative to bcc Rb, fcc Au, diamond Si and H₂ molecules.", "Our list of phases has no other structure of this formula, so none was compared.", "The gap in r²SCAN is typically 20 to 30% too narrow, by our tests.", "With spin–orbit coupling a gap in r²SCAN is usually too narrow, so it needn't be nearer the real one than the gap without."], "structure": {"cell": {"a": 4.567, "b": 4.848, "c": 6.838, "alpha": 76.48, "beta": 73.83, "gamma": 85.25}, "sites": [["Rb", "1a", 0, 0, 0], ["Au", "1a", 0.3476, 0.3443, 0.2581], ["Si", "1a", 0.7303, 0.623, 0.6208], ["H", "1a", 0.0133, 0.5903, 0.6909], ["H", "1a", 0.125, 0.1191, 0.4466], ["H", "1a", 0.5705, 0.5656, 0.064], ["H", "1a", 0.5572, 0.3568, 0.7136], ["H", "1a", 0.5466, 0.8624, 0.6959], ["H", "1a", 0.7971, 0.6762, 0.3921]], "relaxed_in": "r²SCAN", "before_relaxation": {"source": "a calculated one from the Alexandria database", "space_group": "P1", "cell": {"a": 4.536, "b": 4.886, "c": 6.616, "alpha": 77.9, "beta": 71.94, "gamma": 88.75}, "sites": [["Rb", "1a", 0, 0, 0], ["Au", "1a", 0.3488, 0.3298, 0.2833], ["Si", "1a", 0.7603, 0.6012, 0.6306], ["H", "1a", 0.0271, 0.5803, 0.7193], ["H", "1a", 0.1615, 0.0761, 0.4902], ["H", "1a", 0.5377, 0.5762, 0.069], ["H", "1a", 0.5701, 0.3325, 0.7227], ["H", "1a", 0.5699, 0.8401, 0.6941], ["H", "1a", 0.8729, 0.6406, 0.3899]]}}, "values": {"formation_energy_eV_per_atom": -0.097, "energy_above_hull_meV_per_atom": 46, "cohesive_energy_eV_per_atom": 2.64, "band_gap_eV": 4.33, "gap_is_direct": false, "least_direct_gap_eV": 4.39, "density_g_per_cm3": 3.72, "volume_Å3_per_atom": 15.71, "magnetic_order": "none", "formation_energy_with_spin_orbit_eV_per_atom": -0.095, "band_gap_with_spin_orbit_eV": 4.14, "least_direct_gap_with_spin_orbit_eV": 4.21, "dimensions_of_bonding": 3, "is_polar": true, "nearest_neighbours_Å": {"Si–H": 1.47, "Au–H": 1.64, "Rb–H": 2.72}, "neighbours": {"Rb": "9 H at 2.72 to 3.31 Å", "Au": "2 H at 1.64 and 1.65 Å (178° apart)", "Si": "4 H (1 at 1.47 and 3 at 1.48 Å) [SiH₄ tetrahedron]", "H1 and H4": "1 Si at 1.48 Å and 2 Rb at 3.11 to 3.31 Å", "H2": "1 Au at 1.64 Å", "H3": "1 Au at 1.65 Å and 3 Rb (1 at 2.87, 1 at 3.27 and 1 at 3.28 Å)", "H5 and H6": "1 Si at 1.47 to 1.48 Å and 1 Rb at 2.72 to 2.91 Å"}, "shortest_distances_of_other_pairs_Å": {"Rb–Au": 3.44, "Au–Si": 3.6, "Rb–Si": 3.86}, "lowest_mixture_of_other_formulas": [{"formula": "H2", "share_of_atoms": 0.444}, {"formula": "Rb2SiH6", "space_group": "Fm-3m", "share_of_atoms": 0.333, "formation_energy_eV_per_atom": -0.258, "structure_is_from": "our own calculations"}, {"formula": "RbAu3Si2", "space_group": "Pmmn", "share_of_atoms": 0.222, "formation_energy_eV_per_atom": -0.255, "structure_is_from": "Alexandria"}], "energy_above_that_mixture_meV_per_atom": 46}, "notes_on_the_results": {"notes": ["DFT reaches this structure both by itself and after a learned potential has taken the relaxation's first steps. No distortion of lower symmetry was looked for, except any that an order of spins or orbitals brings, so the crystal may be unstable against one.", "No moments survive from a start with parallel spins.", "The band gap is indirect, from a point near k = (0.23, 0.2, −0.15) to a point near k = (0.43, 0.05, 0.17). The least direct gap lies at a point near k = (0.41, 0.06, 0.17). Here k is in the reciprocal axes of the conventional cell."]}, "run_times": {"relaxation_and_ground_state": ["The learned potential PET-MAD, first guess at the structure, which DFT may not use (9 atoms): 16 s on 4 vCPUs (AMD EPYC).", "r²SCAN single point, 3 runs (9 atoms): from 9 s (48 k-points) to 17 s (72 k-points, spin-polarised) on 4 vCPUs (Intel Xeon), summing to 40 s.", "r²SCAN single point (9 atoms, 280 k-points): 17 s on 16 vCPUs (Intel Xeon).", "r²SCAN relaxation, 2 runs (9 atoms, 72 k-points): 9 s (9 steps) and 32 s (8 steps) on 16 vCPUs (Intel Xeon).", "r²SCAN relaxation (9 atoms, 48 k-points, 3 steps): 16 s on 4 vCPUs (Intel Xeon).", "r²SCAN single point with band energies (9 atoms, 72 k-points, bands at 245 k-points): 6 s on 16 vCPUs (Intel Xeon).", "r²SCAN single point with band energies, 2 runs (9 atoms, 72 k-points): 9 s (bands at 15 k-points) and 26 s (bands at 63 k-points) on 4 vCPUs (Intel Xeon).", "r²SCAN+SOC single point with band energies, 2 runs (9 atoms, 48 k-points): 8 s (with a search for the band edges over many further k-points) and 12 s (bands at 16 k-points) on 16 vCPUs (Intel Xeon).", "Together these used 30 vCPU-minutes."]}}